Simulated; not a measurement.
{"material": "amorphous Sn₅₇Zn₂₆Ge₁₇ oxide", "family": "amorphous oxide semiconductors", "design": {"base": "Sn", "second": "Ge", "second_percent": 17, "third": "Zn", "third_percent": 26, "fourth": null, "fourth_percent": 0}, "nominal_atomic_percent": {"Ge": 6.2, "O": 63.5, "Sn": 20.8, "Zn": 9.49}, "method": "One cell of this glass, which learned potentials quenched from the melt and DFT then relaxed. One cell's values scatter about the glass's. Springs kept the hot anions from pairing. So fast a quench leaves more disorder than a real glass has, and the composition may really crystallise or unmix. VASP then calculated the cells in r²SCAN+rVV10 at one k-point, without spin. A cell counts as relaxed if no force is over 0.15 eV/Å. A learned potential proposes how the ions follow a strain or a field, and directions in which it slides are pinned. That can leave one cell's modulus a fifth too high. The moduli are Voigt's averages, an upper bound. Neighbours are counted within 1.32 times the cation's usual distance to its three nearest anions, and their means are over the cations. The mean bond length averages each kind of bond's median. The formation energy is from the elements' crystals and molecules, whose runs had their own cutoff and k-meshes, with no correction. The electrons' responses are plain r²SCAN's. ε∞ is from our DFT code, by perturbation theory on a 3×3×3 mesh, with the cells as VASP had relaxed them. The ions' part of κ is VASP's, with Born charges from a finite field at one k-point. The spectrum is VASP's, of independent electrons on a 3×3×3 mesh, with the empty bands raised by HSE06's shift. Tauc's line is fitted where α is 30,000 to 200,000 per cm, and no gap is given where it ends well below the cells' lowest transitions. The index is at 633 nm, from our DFT code's ε∞, with that spectrum's dispersion.", "check_against_measurements": {"summary": "Against measurements on dense films and bulk glasses of oxides and oxynitrides, this method's mean error, and its root-mean-square error in a change, were: density 1% low and 5% (45 cases); Young's modulus 18% low and 21% (29 cases); index 1% high and 3% (34 cases); dielectric constant κ 3% low and 37% (76 cases); Tauc gap 13% low and 23% (31 cases, and 1 with no value). Over amorphous materials of all sorts, they were 1% high and 2% for 50 bond lengths, and 1% high and 13% for 53 coordination numbers. No formation energy or thermal conductivity was compared. Those cases had ε∞ from VASP's finite field at one k-point, so the index and κ with our DFT code's ε∞ haven't been compared with measurements.", "properties": {"density": {"bar": "met", "least_change_taken_as_resolved": "12%"}, "Young's modulus": {"bar": "missed, with an error in a change of 21% (23% among films), against a bar of 11% and 64% for predicting no change", "least_change_taken_as_resolved": "26%"}, "refractive index": {"bar": "missed, with an error in a change of 4.1% among films, against a bar of 3.5% and 19% for predicting no change", "least_change_taken_as_resolved": "7%"}, "dielectric constant κ": {"bar": "missed, with an error in a change of 37% (45% among films), against a bar of 15% and 90% for predicting no change", "least_change_taken_as_resolved": "57%"}, "mean bond length": {"bar": "missed, with an error in a change of 2.7% among films, against a bar of 2% and 22% for predicting no change", "least_change_taken_as_resolved": "4%"}, "mean coordination number": {"bar": "missed, with an error in a change of 13% (15% among films), against a bar of 10% and 69% for predicting no change", "least_change_taken_as_resolved": "17%"}}}, "atoms_in_the_cell": {"Ge": 7, "O": 63, "Sn": 20, "Zn": 9}, "density_g_per_cm3": 6.092, "youngs_modulus_gpa": 131.41, "mean_coordination": 5.528, "mean_bond_length_angstrom": 2.028, "formation_energy_ev_per_atom": -1.71, "static_dielectric_constant": 13.875, "refractive_index": 2.071, "bulk_modulus_gpa": 117.856, "shear_modulus_gpa": 49.998, "electronic_dielectric_constant": 4.103, "hse06_gap_between_levels_at_gamma_ev": 2.514, "failures": [], "structure_from_the_learned_potential": {"cubic_cell_side_angstrom": 10.71, "positions_angstrom": {"Ge": [[3.519, 0.858, 0.92], [0.848, 9.469, 4.887], [3.404, 6.907, 2.973], [6.26, 2.415, 1.886], [6.49, 7.665, 4.487], [7.649, 1.068, 7.086], [2.202, 1.397, 7.32]], "O": [[7.578, 8.876, 3.525], [9.241, 0.933, 7.863], [9.877, 2.519, 2.96], [0.044, 8.462, 0.974], [2.778, 10.459, 10.402], [6.854, 2.448, 7.98], [1.92, 7.703, 7.671], [2.393, 2.292, 0.551], [0.549, 10.594, 6.203], [6.576, 10.679, 7.968], [4.925, 8.05, 3.342], [9.189, 2.484, 10.408], [6.572, 1.644, 0.178], [4.097, 5.514, 7.754], [8.357, 10.34, 5.939], [8.468, 8.461, 8.224], [9.765, 5.759, 7.021], [3.502, 2.551, 8.015], [4.501, 2.343, 1.664], [5.511, 6.697, 0.58], [0.815, 4.416, 9.113], [3.231, 7.57, 10.091], [6.438, 3.245, 3.477], [8.609, 10.396, 10.489], [7.872, 6.973, 5.724], [4.766, 10.366, 1.496], [0.043, 9.686, 8.985], [4.365, 5.257, 2.848], [6.85, 6.234, 3.311], [6.404, 6.839, 8.446], [10.565, 8.161, 5.741], [6.641, 4.447, 6.304], [2.341, 3.171, 3.247], [2.874, 8.49, 2.126], [4.338, 8.29, 7.418], [5.079, 0.414, 4.225], [0.07, 0.706, 0.938], [0.716, 3.981, 1.339], [10.013, 6.755, 3.188], [1.724, 2.206, 5.861], [2.256, 6.063, 1.837], [5.275, 6.535, 5.381], [0.497, 4.835, 4.459], [6.759, 3.997, 0.997], [4.195, 3.865, 5.473], [1.903, 5.328, 6.606], [5.351, 9.236, 9.607], [6.144, 9.019, 5.658], [7.406, 1.099, 2.622], [2.416, 0.49, 2.403], [3.391, 4.673, 10.445], [7.25, 1.711, 5.467], [8.725, 4.653, 4.274], [8.105, 7.819, 0.838], [2.669, 6.533, 4.53], [2.57, 9.267, 4.801], [3.029, 10.604, 7.425], [9.064, 5.192, 1.124], [0.013, 9.761, 3.385], [10.663, 6.859, 9.736], [5.697, 4.271, 9.207], [1.144, 1.702, 8.719], [8.374, 4.801, 9.117]], "Sn": [[2.157, 3.988, 5.13], [10.262, 0.898, 9.618], [0.965, 2.074, 2.139], [10.12, 4.689, 2.742], [3.081, 4.168, 1.612], [3.869, 9.866, 3.39], [6.296, 8.727, 7.706], [9.791, 9.621, 7.134], [3.16, 9.204, 8.812], [7.263, 6.046, 1.335], [9.425, 8.471, 10.144], [0.767, 6.07, 8.081], [5.055, 3.655, 7.38], [5.696, 4.809, 4.395], [7.742, 5.733, 7.447], [7.319, 3.228, 9.826], [6.978, 10.619, 4.405], [4.667, 6.014, 9.6], [9.75, 6.319, 5.09], [3.385, 6.864, 6.376]], "Zn": [[2.318, 3.292, 9.457], [10.076, 4.434, 10.334], [6.645, 10.612, 10.053], [8.297, 2.803, 4.273], [9.318, 8.423, 2.531], [1.182, 9.745, 1.729], [1.446, 7.128, 0.433], [4.654, 8.552, 0.666], [8.835, 1.044, 1.357]]}}, "structure_relaxed_by_dft": {"cubic_cell_side_angstrom": 10.688, "positions_angstrom": {"Ge": [[3.512, 0.861, 0.918], [0.869, 9.451, 4.867], [3.399, 6.882, 2.959], [6.245, 2.41, 1.888], [6.483, 7.658, 4.475], [7.646, 1.074, 7.077], [2.19, 1.378, 7.292]], "O": [[7.573, 8.871, 3.51], [9.244, 0.937, 7.841], [9.852, 2.502, 2.973], [0.031, 8.442, 0.968], [2.73, 10.4, 10.421], [6.851, 2.447, 7.973], [1.89, 7.701, 7.646], [2.375, 2.277, 0.543], [0.583, 10.575, 6.197], [6.578, 10.657, 7.962], [4.924, 8.038, 3.334], [9.171, 2.485, 10.384], [6.565, 1.643, 0.189], [4.09, 5.504, 7.728], [8.369, 10.333, 5.915], [8.46, 8.42, 8.191], [9.747, 5.749, 7.003], [3.501, 2.537, 7.987], [4.484, 2.346, 1.655], [5.486, 6.682, 0.587], [0.824, 4.403, 9.098], [3.199, 7.532, 10.066], [6.425, 3.237, 3.477], [8.587, 10.372, 10.455], [7.855, 6.974, 5.704], [4.771, 10.354, 1.488], [0.058, 9.66, 8.97], [4.363, 5.242, 2.835], [6.84, 6.225, 3.303], [6.385, 6.835, 8.442], [10.549, 8.146, 5.711], [6.636, 4.453, 6.303], [2.337, 3.162, 3.241], [2.877, 8.465, 2.113], [4.314, 8.277, 7.404], [5.069, 0.434, 4.207], [0.065, 0.702, 0.933], [0.706, 3.956, 1.335], [9.987, 6.753, 3.173], [1.725, 2.198, 5.831], [2.226, 6.033, 1.845], [5.261, 6.533, 5.372], [0.498, 4.827, 4.449], [6.734, 3.997, 0.999], [4.194, 3.854, 5.456], [1.9, 5.314, 6.593], [5.315, 9.223, 9.586], [6.136, 9.02, 5.649], [7.392, 1.095, 2.63], [2.418, 0.489, 2.412], [3.379, 4.663, 10.425], [7.215, 1.717, 5.465], [8.699, 4.648, 4.273], [8.066, 7.807, 0.818], [2.664, 6.5, 4.518], [2.595, 9.222, 4.805], [3.053, 10.581, 7.43], [9.037, 5.177, 1.127], [0.046, 9.774, 3.362], [10.617, 6.829, 9.711], [5.674, 4.257, 9.197], [1.139, 1.695, 8.693], [8.348, 4.819, 9.112]], "Sn": [[2.162, 3.984, 5.115], [10.239, 0.898, 9.602], [0.957, 2.057, 2.147], [10.099, 4.68, 2.739], [3.072, 4.151, 1.607], [3.87, 9.847, 3.38], [6.261, 8.716, 7.697], [9.79, 9.596, 7.116], [3.114, 9.169, 8.802], [7.242, 6.037, 1.334], [9.394, 8.445, 10.114], [0.767, 6.051, 8.064], [5.05, 3.642, 7.364], [5.696, 4.804, 4.393], [7.733, 5.749, 7.437], [7.306, 3.232, 9.813], [6.966, 10.603, 4.404], [4.648, 6.002, 9.58], [9.728, 6.307, 5.071], [3.374, 6.857, 6.356]], "Zn": [[2.323, 3.274, 9.431], [10.058, 4.429, 10.312], [6.61, 10.594, 10.043], [8.278, 2.793, 4.268], [9.303, 8.431, 2.516], [1.212, 9.722, 1.664], [1.415, 7.08, 0.435], [4.644, 8.529, 0.673], [8.81, 1.016, 1.361]]}}, "run_times": ["r²SCAN response to a field in our DFT code, 4 runs (99 to 101 atoms): 27 to 38 s each on one H100."]}